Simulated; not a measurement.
{"formula": "KYI4", "space_group": "C2/m", "property": "effective masses", "method": {"name": "r²SCAN+rVV10 without spin–orbit coupling or phonons, as the bare bands' conductivity masses, averaged over each edge's carriers at 300 K", "program": "The DFT code and BoltzTraP2 26.3.1", "known_error": "In our tests against HSE06 with spin–orbit coupling, r²SCAN's mean masses were 8% off for the electrons of 12 semiconductors and 13% off for the holes of nine, which were mostly too light."}, "notes": ["The layers lie in the bc plane.", "A carrier's mass is the harmonic mean over directions.", "The distance to the next band is the least at one k-point, among the states within 0.1 eV of the edge.", "Spin–orbit coupling on its heavy atoms can change the masses markedly.", "Coordinates of k are in the reciprocal axes of the conventional cell.", "The remaining notes are on the crystal's structure and ground state.", "The gap of a halide in r²SCAN+rVV10 is typically 25 to 35% too narrow, by our tests.", "With spin–orbit coupling a gap in r²SCAN+rVV10 is usually too narrow, so it needn't be nearer the real one than the gap without."], "values": {"electron_mass_mₑ": 0.83, "electron_masses_by_direction_mₑ": {"along b": 0.35, "at 2° from a": 1.4, "at 2° from the normal to the ab plane": 33}, "electron_mass_within_layers_mₑ": 0.68, "electron_density_of_states_mass_mₑ": 1.7, "effective_density_of_conduction_states_at_300_K_per_cm3": 5.5e+19, "conduction_bottom_at": "zone-boundary point k = (1, 0, 0)", "distance_to_the_next_conduction_band_eV": 1.09, "hole_mass_mₑ": 1.3, "hole_masses_by_direction_mₑ": {"along b": 0.61, "at 27° from the normal to the ab plane": 1.8, "along [10−1]": 16}, "hole_mass_within_layers_mₑ": 1.0, "hole_density_of_states_mass_mₑ": 2.2, "effective_density_of_valence_states_at_300_K_per_cm3": 8.2e+19, "valence_top_at": "Γ", "distance_to_the_next_valence_band_eV": 0.05}, "structure": {"cell": {"a": 13.984, "b": 4.48, "c": 8.582, "beta": 103.4}, "sites": [["K", "2a", 0, 0, 0], ["Y", "2d", 0, 0.5, 0.5], ["I", "4i", 0.1257, 0, 0.4033], ["I", "4i", 0.3674, 0, 0.1731]], "relaxed_in": "r²SCAN+rVV10", "starting_structure": "a calculated one from the Alexandria database"}, "ground_state": {"method": "r²SCAN+rVV10", "program": "dft", "energy_above_hull_meV_per_atom": 40, "magnetic_order": "none"}, "run_times": {"this_property": ["r²SCAN+rVV10 single point with band energies, 2 runs (6 atoms, 36 k-points): 9 s (bands at 20 k-points) and 24 s (bands at 58 k-points) on 4 vCPUs (Intel Xeon).", "r²SCAN+rVV10 single point with band energies, 4 runs (6 atoms, 36 k-points): from 12 s (bands at 230 k-points) to 15 s (bands at 320 k-points) on 16 vCPUs (Intel Xeon), summing to 51 s.", "BoltzTraP2, band interpolation and Boltzmann transport (6 atoms, 5 bands, 532 irreducible k-points): 16 s on 4 vCPUs (AMD EPYC).", "Together these used 17 vCPU-minutes."]}}